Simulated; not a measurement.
{"fragment": "Cl2", "formula": "Cl2", "face": "C54-TiSi₂(131)", "about": "Part of a network of reactions for the thermal atomic layer deposition of TiSi2 on itself. The slab was cut from the crystal at rev-vdW-DF2's lattice (a = 4.805, b = 8.267, c = 8.541 Å), and is 7.5 Å thick, with its lowest 50% of atoms held and Si and Ti outermost. In rev-vdW-DF2 its surface energy is 10% above that of the lowest face that was tried, (111), at chemical potentials midway between those of the film's equilibria with its two neighbouring solids. In rev-vdW-DF2's tests of this slab with Cl, CO and an adatom, a finer k-mesh than the energies' moved an energy of adsorption by up to 0.01 eV (0.8%), a wider cell (where the site was the same) by 0.008 eV (0.5%), and more held layers by 0.01 eV (0.7%), where the percentages are of those energies' mean size. By rev-vdW-DF2's static energies this ending would take up more Si even at the film's Si-poor limit, so a lone fragment here binds to a face that would probably be partly covered. The film is taken to be this form of the crystal, though it may grow in another, or be amorphous.", "method": "Plane-wave PAW DFT. rev-vdW-DF2 made the structures and vibrations, from starts that learned potentials proposed, and r²SCAN+rVV10, optB88-vdW and RPBE are single points on those structures. optB88-vdW is close kin to rev-vdW-DF2, so their agreement shows little, and RPBE has no dispersion, so it binds large fragments too weakly. A star marks what is adsorbed. Each fragment is alone in its cell on a clean face, where a film that grows is crowded and rough. Energies are electronic, with no zero-point energy unless they say so. The slab is Ti24Si48, with its lowest 36 atoms held, in a cell of 1.11 nm² by 22.5 Å, with a dipole correction. Its k-mesh is 2×2 shifted for structures and 3×3 shifted for energies, which are extrapolated from a Gaussian smearing of 0.2 eV. Each energy had a search for lower electronic states. rev-vdW-DF2's also tested for a magnet, and the other methods have spin only where it found one. Free molecules and solids were relaxed in rev-vdW-DF2 too, in cells and meshes of their own, and each method has one cutoff for them and the slab. Atoms count as bonded within 1.22 times the sum of their covalent radii plus 0.1 Å, and hollows of different stacking aren't told apart. Wavenumbers are with the slab held still, so by the reduced mass the stretch of a bond to one of its atoms is too low, by up to about half where that atom is much the lighter.", "search": "The learned potential PET-MAD relaxed 40 starts, which were made by docking it at random sites. Another learned potential relaxed 48 more starts. DFT relaxed 2 of the proposed structures.", "known_errors": ["Against 9 binding energies of H, O and small molecules on Ru, Rh and Ir, derived from measurements, the mean absolute error was 0.33 eV (29% of the mean size) in rev-vdW-DF2, 0.49 (43%) in r²SCAN+rVV10, 0.33 (29%) in optB88-vdW and 0.29 (25%) in RPBE. In rev-vdW-DF2, all of them were too strong. RPBE's error is mostly that of NH₃ and two alkanes, which it binds too weakly or not at all. In rev-vdW-DF2, 7 differences between them of over 0.2 eV (0.61 on average) were 25% off, and 100% had the right sign. So rev-vdW-DF2 missed our pass mark (0.2 eV and 25%, with differences under 50% off and 85% right in sign). Trends between faces are barely tested. No measured case had a halogen, a precursor or a large ligand, or was on Mo or a compound.", "A random 75 early fragments were searched again, about three times as hard and from another seed. In rev-vdW-DF2 that found a state over 0.1 eV lower (3% of a mean formation energy) in 6 of them, by at most 0.8 eV. The larger ones among them had had about 50 to 65 starts on PET-MAD, where later ones have 112."], "first_starts_that_became_something_else_on_PET-MAD": {"2 Cl*": 40}, "outcome": "No minimum was found in which it stays whole. In rev-vdW-DF2 the lowest of its starts relaxed to 2 Cl*.", "run_times": ["a search for a fragment's poses with the learned potential PET-MAD (74 atoms): 93 s on 16 vCPUs (Intel Xeon).", "relaxations with a learned potential, and not DFT (74 atoms): 5 s on one shared H100.", "rev-vdW-DF2 relaxation of a slab, 3 runs (72 to 74 atoms): 31 to 117 s each on 16 vCPUs (AMD EPYC, Intel Xeon).", "rev-vdW-DF2 single point on a slab, with a search for lower electronic states, 2 runs (72 atoms): 17 to 180 s each on 16 vCPUs (AMD EPYC, Intel Xeon).", "r²SCAN+rVV10 single point on a slab, with a search for lower electronic states (72 atoms): 97 s on 16 vCPUs (AMD EPYC).", "optB88-vdW single point on a slab, with a search for lower electronic states (72 atoms): 41 s on 16 vCPUs (AMD EPYC).", "RPBE single point on a slab, with a search for lower electronic states (72 atoms): 38 s on 16 vCPUs (Intel Xeon)."]}